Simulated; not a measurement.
{"formula": "AgNiSbS3", "space_group": "P2_12_12_1", "property": "point defect", "of": {"defect": "N on S's site", "site": ["S", "4a", 0.1638, 0.1246, 0.911]}, "method": {"name": "HSE06 supercell at one k-point, with the atoms held where r²SCAN left them after a search in PBEsol, and corrected for its size", "program": "VASP 6.6.1, with our DFT code for the band gap and the permittivities, and pydefect 0.10.1 for the correction"}, "notes": ["Charges from +1 to −1 were calculated, in a supercell of 96 atoms whose images lie 12.8 Å apart. There, at one mean-value k-point, away from Γ, VASP relaxed twelve defect structures with PBEsol, and then, with r²SCAN, the best at each charge that the defect held. A relaxation stops, often at its first step in the second functional, once it is predicted to gain under 4 meV more in the first or 8 meV in the second, and that gain is counted. One that runs out of steps may have up to 50 meV left. The size correction (after Kumagai and Oba) uses a static permittivity of 15 to 21 by axis. Of three sites it is on the one that is lowest at a charge of −1, by 0.02 and 0.09 eV in PBEsol. Its other charges were started only there, and on another site its levels may differ.", "Only the nearest neighbours are listed, so longer bonds may be left out.", "The remaining notes are on the crystal's structure and ground state.", "r²SCAN puts Cu's and Ag's filled d levels too high, so such a compound's gap is typically 0.6 to 1.1 eV too narrow, and can close."], "caution": "Some of these results are doubtful; see the notes after them.", "structure": {"cell": {"a": 5.075, "b": 7.727, "c": 13.024}, "sites": [["Ag", "4a", 0.0277, 0.1283, 0.4399], ["Ni", "4a", 0.018, 0.6125, 0.7445], ["Sb", "4a", -0.0054, 0.1524, 0.1333], ["S", "4a", 0.1638, 0.1246, 0.911], ["S", "4a", 0.1952, 0.3563, 0.7097], ["S", "4a", 0.2126, 0.6047, 0.8942]], "relaxed_in": "r²SCAN", "starting_structure": "a calculated one from the Open Quantum Materials Database"}, "values": {"host_band_gap_eV": 1.72, "stable_charges": [1, -1], "transition_levels": [{"charges": "+1/-1", "above_valence_band_eV": 0.38, "below_conduction_band_eV": 1.34}]}, "ground_state": {"method": "r²SCAN", "program": "our DFT code", "energy_above_hull_meV_per_atom": 33, "magnetic_order": "none"}, "notes_on_the_results": {"notes": ["VASP then ran HSE06 on three of the defect's structures and on the perfect cell, with the atoms held. Those are the states that were stable in r²SCAN or might become so, and the hybrid hasn't tested any other charge. The valence-band top is the perfect cell's highest level, moved by r²SCAN's step from its k-point to the true top, and the gap of 1.7 eV is HSE06's by our DFT code. These values leave out spin–orbit coupling, which narrows the ground state's gap by 0.02 eV.", "As the Fermi level rises through the gap, the defect's charge goes from +1 to −1. (+1/−1) lies 0.38 eV above the valence-band top and 1.34 eV below the conduction-band bottom. It takes more than one electron at once (negative U), and there the charge 0 lies 0.26 eV higher.", "Counting from the valence-band top, the study from r²SCAN's energies, in the same gap, has (+1/−1) at 0.46 eV.", "At a charge of −1, it has 1 Ni at 1.98 Å, 2 Sb at 2.09 to 2.20 Å and 1 Ag at 2.34 Å, where S had 1 Ni at 2.23 Å, 1 Sb at 2.47 Å and 1 Ag at 2.53 Å, and lies 0.3 Å off the site, and one Sb atom has moved 0.7 Å towards the defect's site. At a charge of +1, it has 1 S at 1.67 Å, 1 Ni at 1.92 Å and 1 Sb at 2.06 Å, where S had 1 Ni at 2.23 Å, 1 Sb at 2.47 Å and 1 Ag at 2.53 Å (of which 1 Ag is now 4.00 Å away), and lies 1.9 Å off the site.", "At a charge of +1, HSE06 leaves a force of 0.8 eV/Å, net of any in the perfect cell, on an atom, so that state might gain up to some tenths of an eV by relaxing."], "on_the_method": {"known_error": "Only two deep acceptors' levels were checked, which were 0.06 and 0.13 eV deeper than measured."}}, "run_times": {"this_property": ["Our DFT code, r²SCAN single point (24 atoms, 24 k-points): 36 s on 4 vCPUs (Intel Xeon).", "Our DFT code, HSE06 single point with band energies (24 atoms, 30 k-points, bands at 7 k-points): 3.8 min on 32 vCPUs (AMD EPYC).", "Our DFT code, r²SCAN single point with band energies (24 atoms, 48 k-points, bands at 4 k-points): 69 s on 4 vCPUs (Intel Xeon).", "Our DFT code, r²SCAN DFPT Γ-point phonons, permittivity and Born charges with their ground state (24 atoms, 80 k-points, further k-points of its own for the field's response): 9.6 min on 16 vCPUs (Intel Xeon).", "pydefect, finite-size charge corrections, 13 runs: 2 to 3 s each on 4 vCPUs, summing to 28 s.", "Its runs, timed or not, include those on the perfect crystal, and the semilocal search for the defect's structures."]}}